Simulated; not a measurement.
{"material": "amorphous Hf₅₃W₂₈Ge₁₂Ti₇ oxide", "nominal_atomic_percent": {"Ge": 3.66, "Hf": 16.16, "O": 69.51, "Ti": 2.13, "W": 8.54}, "how_its_cells_were_made": "The learned potential PET-MAD-S 1.6 cooled 6 melts of about 100 atoms (starting temperature 4300 to 4500 K) at 95 to 99 K/ps, with its pressure corrected to DFT's, to 45% of their starting temperature, and then to 300 K in a few ps. VASP, in r²SCAN+rVV10 without spin, then relaxed each glass's atoms and volume at 0 K. Springs kept the hot anions from pairing. So fast a quench leaves more disorder than a real glass has, and the composition may really crystallise or unmix.", "cell": "Number 2 of 6. One cell's values scatter about the glass's.", "atoms_in_the_cell": {"Ge": 3, "Hf": 16, "O": 69, "Ti": 2, "W": 9}, "structure": {"method": "A learned potential's quench, last relaxed in r²SCAN+rVV10 by our DFT code.", "cubic_cell_side_angstrom": 10.962, "positions_angstrom": {"Ge": [[4.65, 8.57, 3.29], [6.02, 9.66, 0.59], [8.49, 7.25, 0.71]], "Hf": [[2.28, 7.19, 5.05], [3.04, 0.63, 10.91], [0.37, 9.17, 7.31], [6.2, 1.77, 10.55], [9.46, 3.67, 4.59], [1.01, 4.26, 6.74], [3.55, 7.7, 0.08], [7.25, 5.4, 9.07], [0.61, 9.26, 10.6], [0.57, 3.57, 1.42], [7.27, 1.25, 3.35], [1.31, 1.6, 8.62], [0.47, 6.21, 9.84], [7.75, 9.0, 3.24], [10.63, 0.79, 5.51], [3.66, 5.56, 7.74]], "O": [[1.25, 0.04, 9.87], [10.28, 5.1, 5.99], [7.9, 10.92, 7.95], [7.65, 6.91, 10.17], [8.85, 1.65, 4.78], [0.85, 0.27, 7.1], [5.04, 0.13, 0.02], [5.34, 8.57, 10.09], [8.2, 1.82, 10.01], [4.59, 1.19, 6.27], [9.66, 10.12, 6.27], [8.5, 5.59, 4.45], [8.19, 3.65, 8.27], [10.11, 7.62, 0.04], [7.33, 10.58, 10.55], [3.61, 4.12, 9.24], [2.7, 9.55, 0.05], [0.2, 3.4, 8.51], [3.94, 5.67, 0.46], [5.76, 2.17, 8.64], [0.24, 10.85, 3.88], [7.96, 6.17, 7.22], [4.04, 10.0, 4.17], [0.9, 8.09, 8.96], [1.86, 2.36, 10.68], [2.53, 3.73, 1.84], [5.34, 1.76, 3.78], [1.76, 8.77, 6.02], [2.45, 5.35, 5.87], [3.35, 1.22, 8.9], [0.62, 9.35, 1.8], [9.97, 9.7, 8.98], [6.97, 2.11, 1.45], [6.53, 8.75, 7.33], [6.83, 4.02, 10.7], [5.63, 4.61, 2.25], [3.48, 7.24, 9.12], [8.84, 10.85, 2.72], [2.45, 1.51, 4.58], [4.02, 9.75, 7.92], [5.56, 6.07, 8.43], [4.7, 8.69, 1.52], [4.1, 7.35, 6.67], [3.22, 0.72, 2.07], [6.17, 8.0, 3.82], [10.88, 2.72, 5.88], [4.41, 2.58, 0.25], [8.1, 5.64, 1.49], [9.29, 7.8, 2.44], [10.77, 3.53, 3.26], [0.72, 7.05, 3.8], [2.36, 2.77, 7.21], [7.87, 3.34, 3.25], [3.44, 7.39, 3.5], [10.37, 7.52, 6.67], [8.32, 8.22, 5.2], [9.91, 10.6, 0.31], [4.66, 3.96, 6.84], [10.13, 1.37, 8.94], [9.83, 3.28, 0.24], [9.68, 5.2, 9.51], [1.53, 7.33, 0.46], [7.32, 8.5, 1.23], [1.52, 5.61, 8.19], [0.39, 1.42, 1.7], [1.46, 4.74, 10.73], [6.4, 10.46, 2.34], [10.89, 5.54, 1.61], [7.2, 10.53, 4.83]], "Ti": [[7.79, 9.79, 6.33], [0.16, 7.19, 2.1]], "W": [[4.9, 8.32, 8.12], [3.78, 0.81, 3.75], [4.29, 2.32, 7.54], [7.13, 4.12, 1.66], [8.81, 0.04, 9.51], [9.53, 3.24, 9.41], [10.59, 10.86, 2.13], [9.0, 6.58, 5.88], [3.24, 4.04, 0.13]]}}, "density": {"method": "The volume that VASP's r²SCAN+rVV10 gave after the learned potential's quench.", "known_error": "It was 4% from the measured density (root mean square) in 45 oxide glasses and dense films.", "g_per_cm3": 7.47}, "thermal_conductivity": {"method": "Calculated by the harmonic theory of Allen and Feldman, in r²SCAN+rVV10 without spin, by our plane-wave PAW DFT code. That relaxed the cell's atoms again at its volume, to 0.003 eV/Å, and found its force constants by perturbation theory, at 500 eV and Γ. They were interpolated to 4×4×4 wavevectors, with the long-ranged forces of the Born charges. A mode's diffusivity sums its couplings to the others by the heat flux, and we gave that sum's delta function a Gaussian's standard deviation of 1.1 meV, which is four spacings of the lower half of the modes. The modes have Bose–Einstein statistics, and the structure is frozen at every temperature. Anharmonicity, the long free paths of sound waves, any electrons' heat and a film's interfaces are left out.", "known_error": "It usually reads low, and it failed its check on films. For about 55 bulk oxide glasses at room temperature, it gave a median 0.8 of the measured value, and 0.65 to 1.1 for eight in ten. About a quarter of those were measured as diffusivities, which we multiplied by our own heat capacities. For 19 oxide and nitride films the median was 0.8 too, but that range was 0.5 to 1.6, and it predicted the changes between one laboratory's films no better than assuming none. In–Zn and In–Ga–Zn oxides read 0.45 to 0.75, and no oxide of Hf or Zr could be checked. Other temperatures are nearly unchecked, and the cold values can be much lower still, as Si₃N₄'s was at 100 K.", "at_300_k_w_per_m_k": 0.708, "along_x_y_and_z_at_300_k_w_per_m_k": [0.689, 0.76, 0.674], "by_temperature_w_per_m_k": {"100 K": 0.362, "150 K": 0.49, "200 K": 0.584, "250 K": 0.655, "300 K": 0.708, "400 K": 0.778, "500 K": 0.819, "600 K": 0.845}}, "dielectric_response": {"method": "Perturbation theory in r²SCAN+rVV10 by our DFT code, on a shifted 2×2×2 mesh, with the ions' part from the harmonic modes at Γ. One soft mode can dominate that part in a cell.", "known_error": "These weren't themselves checked against measurements. In 356 oxide cells both constants were a median 2% above those of a method in VASP, whose static constant erred by about 25% against measured oxides. That one was 1.6 to 1.8 times too high for five of nine films with much La or Zr, and only 0.4 to 0.6 of the four highest measured constants, those of Nb₂O₅, SrTa₂O₆, LaLuO₃ and a bismuth borate.", "electronic_dielectric_constant": 4.14, "static_dielectric_constant": 15.9, "mean_born_charges_e": {"Ge": 4.25, "Hf": 5.16, "O": -2.28, "Ti": 5.02, "W": 5.73}}, "run_times": ["r²SCAN+rVV10 relaxation, perturbation theory with a field and Allen–Feldman sums in our DFT code (99 atoms): 831 s on 16 vCPUs (AMD EPYC)."]}